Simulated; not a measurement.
{"formula": "NaGdAs2O7", "space_group": "C2", "property": "magnetic ordering temperature, exchange couplings and magnons", "method": {"name": "r²SCAN fit to collinear orders' energies, with a classical Monte Carlo", "program": "The DFT code and UppASD 6.0.2", "known_error": "Our tests had too few crystals with such spins to give its error."}, "notes": ["These values belong to the calculated collinear order, which may well not be the real one, and another order would have others.", "The couplings are from the energies of collinear orders, with the relaxed crystal held. 10 runs were made, in cells of up to 22 atoms. The k-meshes have 30 to 36 points.", "The remaining notes are on the crystal's structure and ground state.", "The gap in r²SCAN is typically 20 to 30% too narrow, by our tests.", "r²SCAN can choose the wrong magnetic order, or give one to a crystal that really has none."], "caution": "The crystal's structure or ground state is in some doubt; see the notes after the results.", "values": {"curie_temperature_K": null}, "structure": {"cell": {"a": 7.156, "b": 9.29, "c": 4.999, "beta": 102.15}, "sites": [["Na", "2a", 0, 0, 0], ["Gd", "2a", 0, 0.6157, 0], ["As", "4c", 0.2127, 0.2898, 0.415], ["O", "2b", 0, 0.2292, 0.5], ["O", "4c", 0.1296, 0.8013, 0.2882], ["O", "4c", 0.1831, 0.4464, 0.2504], ["O", "4c", 0.2485, 0.6538, 0.7858]], "relaxed_in": "r²SCAN", "starting_structure": "a calculated one from the Alexandria database"}, "ground_state": {"method": "r²SCAN", "program": "dft", "energy_above_hull_meV_per_atom": 27, "magnetic_order": "ferromagnetic", "kind_of_order_is_decided_in_this_method": false}, "notes_on_the_results": {"notes": ["They are fitted to E = −Σ J e·e over pairs of unit vectors, so a positive J favours parallel spins. There are 5 couplings, out to 7.8 Å, which take in those of longer bonds. They have as many terms as there are energies, so nothing tests the fit. The spins are Gd 7.0 μB, by the orders' net moments.", "No coupling reaches 0.01 meV, so its spins are as good as free, and there are no values.", "The remaining notes are on the crystal's structure and ground state.", "The magnetic order is undecided, since the lowest states are too close to rank with confidence.", "The gap depends on the order: in r²SCAN and on the same k-points, another state, with opposed spins and no net moment, has a gap that is 0.07 eV wider."]}, "run_times": {"this_property": ["r²SCAN single point, 6 runs (22 atoms, spin-polarised): from 34 s (30 k-points) to 52 s (36 k-points) on 4 vCPUs (Intel Xeon), summing to 4.3 min.", "r²SCAN single point, 4 runs (22 atoms, spin-polarised): from 24 s (36 k-points) to 30 s (32 k-points) on 16 vCPUs (Intel Xeon), summing to 1.8 min.", "Together these used 46 vCPU-minutes."]}}